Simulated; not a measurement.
{"formula": "ThPu2C2", "space_group": "R-3m", "property": "electric field gradients and quadrupole couplings", "method": {"name": "r²SCAN", "program": "dft", "known_error": "In our tests on 74 crystals, none a known magnet or with a U, 83 quadrupole couplings lay typically 10% from the measured ones, but small ones can be far off, and in four salts with nearly degenerate d orbitals Fe's Mössbauer splittings were mostly 1.6 to 3 times too large."}, "notes": ["The gradients are for atoms at rest. Vzz is the tensor's principal value of largest size. A coupling is the size of eQVzz/h, for the isotope's tabulated quadrupole moment Q (Stone, IAEA, INDC(NDS)-0833, 2021).", "Spin–orbit coupling is left out, which can move the gradients at and beside Th and Pu. In our tests it moved some heavy elements' by next to nothing, and Bi's in Bi₂Se₃ by over half.", "We haven't compared a gradient at Th with measurement, so the known error doesn't cover it.", "The gradients are those of the magnetic state, whose order, uneven filling of the orbitals or slight distortion can give a site a gradient or an asymmetry that the structure's symmetry forbids. Where it makes a site's atoms differ, the largest is given. An NQR line leaves out the hyperfine field of that order, which would split it.", "The remaining notes are on the crystal's structure and ground state.", "A partly filled 5f shell has several states in r²SCAN, and a calculation can end in one that is up to 0.1 eV per atom above the lowest, with another gap and another ranking of the magnetic orders. In our tests, r²SCAN's volumes for metals with moments on plutonium ran from 6% too small to 10% too large.", "The ground state's moments on plutonium are the spins alone, without the orbital moments that spin–orbit coupling brings. The real moments on plutonium, and their order, may be quite different, and in many such metals they vanish.", "DFT can miss strong correlation in the 5f bands of plutonium, so the real states at the Fermi level may be quite different."], "caution": "Some of these results are doubtful; see the notes after them.", "structure": {"cell": {"a": 3.608, "c": 28.944}, "sites": [["Th", "3a", 0, 0, 0], ["Pu", "6c", 0, 0, 0.2318], ["C", "6c", 0, 0, 0.3921]], "relaxed_in": "r²SCAN", "starting_structure": "a calculated one from the Open Quantum Materials Database"}, "values": {"sites": {"Th": {"Vzz_1e21_V_per_m2": -29.9, "asymmetry": 0.0, "Vzz_axis": "along c", "isotope": "229Th", "quadrupole_coupling_size_MHz": 2247, "highest_NQR_line_MHz": 674}, "Pu": {"Vzz_1e21_V_per_m2": null}, "C": {"Vzz_1e21_V_per_m2": 0.08, "asymmetry": 0.0}}}, "ground_state": {"method": "r²SCAN", "program": "dft", "energy_above_hull_meV_per_atom": 10, "magnetic_order": "antiferromagnetic"}, "notes_on_the_results": {"notes": ["In 10²¹ V/m², Vzz comes out as +12.6 (asymmetry 0.00) at Pu. That isn't given as a value, since the f shell may be partly filled, and this calculation can't be relied on for which of its orbitals are filled.", "At C, a coarser mesh of k-points may change the gradient by up to a quarter, or by 0.04 × 10²¹ V/m² where it is small.", "The remaining notes are on the crystal's structure and ground state.", "The crystal's relaxation moved far from the starting structure.", "Only some starts reach its moments, and DFT often gives such a metal moments that the real one lacks, so this one's may not be real.", "Spin–orbit coupling takes the ground state's density of states at the Fermi level from 1.34 to 1.67 per eV per atom. So large a change may come from a sharp peak, and is then unreliable."]}, "run_times": {"this_property": ["r²SCAN single point with electric field gradients, 2 runs (10 atoms, spin-polarised): 48 s (1,323 k-points) and 73 s (2,312 k-points) on 16 vCPUs (AMD EPYC)."]}}